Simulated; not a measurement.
{"formula": "Sr3Ga4O9", "space_group": "P-1", "property": "doping limits", "method": {"name": "r²SCAN supercells of the charged native defects, at one k-point, corrected for their size, and set against HSE06's band edges", "program": "VASP 6.6.1, with our DFT code for the band edges and the permittivity, and pydefect 0.10.1 for the correction", "known_error": "Where two crystals' limits differed by 0.75 eV or more, the one with the lower value had reached the higher measured carrier density in 26 of 26 p-type pairs, mostly against three oxides, and 36 of 47 n-type ones, and in wide gaps the limits can be too hopeful by 0.7 eV or more."}, "notes": ["The limits are from vacancies of Sr, Ga and O; interstitial Sr, Ga and O; the antisites O on Sr, O on Ga, Sr on O, Ga on O, Ga on Sr and Sr on Ga. Of the sites of Ga and O, only three each were calculated. Net charges are in brackets, with any spin. With its electrons paired, each is taken at its usual charges, or, if it has none, at growing charges of both signs, up to one that is too great for it, and beyond 4 only as far as its ions' full charges lead. Unpaired electrons are tried where one of those states has a level for them. A listed state needn't be the defect's stable one anywhere in the gap, and at a high charge may include carriers that the host traps beside it. The supercell has 96 atoms, and its images lie 11.8 Å apart. There, at one mean-value k-point, away from Γ, VASP relaxed 221 defect structures with PBEsol, and then, with r²SCAN, each defect's best at each charge that it held. A relaxation stops, often at its first step in the second functional, once it is predicted to gain under 4 meV more in the first or 8 meV in the second, and that gain is counted. One that runs out of steps may have up to 50 meV left. The size correction (after Kumagai and Oba) uses a static permittivity of 8.3 to 10.1 by axis.", "A limit is the Fermi level at which the first of these native defects costs nothing, and says nothing of whether a dopant dissolves or is shallow.", "Aligned by the mean electrostatic potential, HSE06's valence-band top lies 0.77 eV below r²SCAN's, and its conduction-band bottom 0.33 eV above r²SCAN's, whose gap is 3.53 eV with the supercell's settings. HSE06 can make a gap this wide too narrow, and both limits too hopeful. In our tests the limits were up to 0.7 eV too hopeful in main-group oxides and nitrides, and the gaps fell shortest in salts, while those of titanates and a tantalate were about right. The chemical potentials are bounded by the crystal's competing phases, calculated in our DFT code with r²SCAN at 0 K, and by O₂ at 1000 K and 1 bar, with free energies from CODATA and the NIST-JANAF tables. Any lower form of its own formula is ignored.", "The remaining notes are on the crystal's structure and ground state.", "The gap in r²SCAN is typically 20 to 30% too narrow, by our tests."], "values": {"host_band_gap_eV": 4.64, "p_type_limit_above_valence_band_eV": null, "n_type_limit_below_conduction_band_eV": null, "growth_for_these_limits": "the best for each doping"}, "structure": {"cell": {"a": 6.752, "b": 8.037, "c": 9.721, "alpha": 85.1, "beta": 72.56, "gamma": 74.36}, "sites": [["Sr", "2i", 0.0587, 0.0521, 0.1889], ["Sr", "2i", 0.1855, 0.5684, 0.177], ["Sr", "2i", 0.3132, 0.2148, 0.4605], ["Ga", "2i", 0.2511, 0.7496, 0.4434], ["Ga", "2i", 0.3355, 0.5515, 0.7336], ["Ga", "2i", 0.3906, 0.1709, 0.8006], ["Ga", "2i", 0.4388, 0.8055, 0.919], ["O", "2i", 0.0195, 0.8168, 0.3761], ["O", "2i", 0.206, 0.3734, 0.7632], ["O", "2i", 0.2171, 0.7409, 0.6383], ["O", "2i", 0.2425, 0.0155, 0.8984], ["O", "2i", 0.292, 0.2423, 0.2027], ["O", "2i", 0.3016, 0.6359, 0.9123], ["O", "2i", 0.377, 0.5223, 0.371], ["O", "2i", 0.4104, 0.801, 0.1143], ["O", "2i", 0.4368, 0.8973, 0.3849]], "relaxed_in": "r²SCAN", "starting_structure": "a calculated one from the Materials Project"}, "ground_state": {"method": "r²SCAN", "program": "our DFT code", "energy_above_hull_meV_per_atom": 0, "magnetic_order": "none"}, "notes_on_the_results": {"notes": ["p-type limit: not settled, since the whole cell rearranged around one form of Sr on O (4+), which might pin first. The structures that did settle put it at 1.04 eV or more, counted from the valence-band top into the gap. With the Fermi level at that value, interstitial Sr (2+) and interstitial Ga (3+) cost nothing. This is with chemical potentials, counted from the elements at 0 K, of −5.09 eV for Sr, −3.90 eV for Ga and −1.10 eV for O, in equilibrium with O₂ gas at 1000 K and 1 bar.", "In that growth, with the Fermi level at the valence-band top, the formation energies, in the order in which the donors would pin it, are −2.07 eV for interstitial Sr (2+), −3.11 eV for interstitial Ga (3+), −1.84 eV for the O vacancy (2+), −1.50 eV for Sr on O (4+), −1.53 eV for Ga on O (5+), −0.39 eV for interstitial Ga (2+, spin 1/2), −0.19 eV for Ga on Sr (+), −0.55 eV for Ga on O (3+), −0.08 eV for Ga on O (4+, spin 1/2), 0.05 eV for Sr on O (3+, spin 1/2), 1.06 eV for Sr on O (2+), 3.54 eV for Ga on O (2+, spin 1/2), 1.80 eV for interstitial Ga (+), 4.35 eV for O on Ga (+) and 6.05 eV for Ga on O (+). Where a defect costs more at a greater charge, by these energies it never takes that charge with the Fermi level in the gap. For O on Sr (+) and a lower form of Ga on O (5+) there is only a rough estimate from PBEsol, by which each would pin the Fermi level later. Interstitial Sr (2+) has 5 O at 2.42 to 2.59 Å.", "n-type limit: not settled, since the whole cell rearranged around one form of Ga on O (3−), which might pin first. The structures that did settle put it at −0.18 eV or more, counted from the conduction-band bottom into the gap. Only with the Fermi level at that value would interstitial O (2−) cost nothing. This is with chemical potentials, counted from the elements at 0 K, of −2.20 eV for Sr, −0.05 eV for Ga and −3.77 eV for O, in equilibrium with solid SrGa₄ from the Materials Project and solid Sr₂Ga₂O₅ from the Materials Project.", "In that growth, with the Fermi level at the conduction-band bottom, the formation energies, in the order in which the acceptors would pin it, are 0.37 eV for interstitial O (2−), 0.69 eV for Sr on Ga (−), 2.14 eV for the Ga vacancy (3−), 1.49 eV for the Sr vacancy (2−), 2.34 eV for Ga on O (3−), 3.14 eV for O on Sr (4−), 4.40 eV for O on Ga (5−), 5.03 eV for O on Ga (4−, spin 1/2), 2.85 eV for Ga on O (2−, spin 1/2), 4.90 eV for O on Sr (3−, spin 1/2), 1.75 eV for Ga on Sr (−), 5.78 eV for O on Ga (3−), 4.43 eV for the Ga vacancy (2−, spin 1/2), 2.62 eV for interstitial O (−, spin 1/2), 3.00 eV for Ga on O (−), 6.07 eV for O on Sr (2−), 8.19 eV for O on Sr (−, spin 1/2) and 9.58 eV for O on Ga (−). For the Sr vacancy (−) and O on Ga (2−) there is only a rough estimate from PBEsol, by which each would pin the Fermi level later. Interstitial O (2−) has 2 Ga at 1.99 to 2.04 Å and 2 Sr at 2.57 to 2.64 Å, and 2 O atoms have moved 0.6 to 0.8 Å away from it.", "O on Sr (2+), O on Ga (3+) and O on Ga (2+) are left out, since each doesn't hold that charge here, and takes electrons from the valence band or from distant atoms. Sr on O (2−) and Sr on O (−) are left out, since each doesn't hold that charge here, and gives electrons to the conduction band or to distant atoms. Whether a defect holds a charge was tested only in PBEsol or r²SCAN, so a state that is left out might be held with the Fermi level between r²SCAN's band edge and HSE06's. One of the runs for each of interstitial O (2−) and O on Sr (4−) gave no usable energy, so a cheaper form may have been missed."]}, "run_times": {"this_property": ["Our DFT code, r²SCAN single point (32 atoms, 24 k-points): 13 s on 4 vCPUs (Intel Xeon 6975P-C).", "Our DFT code, HSE06 single point with band energies (32 atoms, 12 k-points, bands at 7 k-points): 5.2 min on 16 vCPUs (AMD EPYC).", "Our DFT code, r²SCAN single point with band energies (32 atoms, 60 k-points, bands at 4 k-points): 36 s on 4 vCPUs (AMD EPYC 9R45).", "Our DFT code, r²SCAN DFPT Γ-point phonons, permittivity and Born charges with their ground state (32 atoms, 24 k-points, further k-points of its own for the field's response): 2.4 min on 16 vCPUs (AMD EPYC).", "pydefect, finite-size charge corrections, 253 runs: 2 to 4 s each on 4 vCPUs (AMD EPYC), summing to 12 min.", "Our DFT code, r²SCAN DFPT permittivity and Born charges with their ground state (32 atoms, 24 k-points, further k-points of its own for the field's response): 49 s on 16 vCPUs (AMD EPYC).", "Our DFT code, RPA@r²SCAN dielectric matrix at one q-point with its ground state (32 atoms, 2 k-points, 2,022 empty bands, 150 eV screening cutoff): 63 s on 16 vCPUs (AMD EPYC).", "Our DFT code, DD-RSH-CAM single point (32 atoms, 12 k-points): 4.8 min on 16 vCPUs (Intel Xeon).", "Our DFT code, DD-RSH-CAM's screened stand-in single point with band energies (32 atoms, 12 k-points, bands at 7 k-points): 6.5 min on 16 vCPUs (AMD EPYC).", "Its runs, timed or not, include those on the perfect crystal, and any on an element, but not those behind its hull of competing phases."]}}